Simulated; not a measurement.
{"title": "Selective deposition: binding and first reactions of MoOCl₄ [tetrachlorooxomolybdenum] on 4H-SiC(0001), with one OH on each top Si atom", "notation": "A star marks what is bound to the surface.", "series": [{"series": "Selective deposition: MoOCl₄ [tetrachlorooxomolybdenum] on each surface", "what_changes": "the surface"}, {"series": "Selective deposition: each precursor on 4H-SiC(0001), with one OH on each top Si atom", "what_changes": "the precursor"}], "method": {"slab": "The slab was cut from the bulk crystal, with 4 bilayers and an H-capped back. The lowest bilayer and its H are held. The best arrangements from annealing with the learned potential PET-MAD-S were at most 0.01 eV lower in DFT. For this record DFT relaxed all but the 36 held atoms of the slab's 132 (Si₄₈C₄₈H₂₄O₁₂), in a periodic cell of 10.65 by 10.65 Å at 120° (0.98 nm²) that is 30 Å high.", "dft": "Plane-wave PAW DFT, with a cutoff of 540 eV (around which the plane waves fade out), the Γ point alone, Gaussian smearing of 0.01 eV and a dipole correction. Each gas is one molecule in a box, at the same cutoff. Structures were converged on r²SCAN+rVV10's own forces, to 0.03 eV/Å unless a doubt says otherwise, by our optimiser, in which a learned potential only chooses the next point. Each energy is then a single point with a search for lower electronic states, magnetic ones included. The values in HSE06-D3(BJ), optB88-vdW and rev-vdW-DF2 are such single points on r²SCAN+rVV10's structures, and not those methods' own minima or saddles. ωB97M-V was run only where r²SCAN+rVV10 gives the slab a gap of over 1.2 eV in all the states concerned.", "search_for_poses": "Poses of the whole molecule were proposed by the learned potential PET-MAD-S 1.6.0 and another learned potential, from 208 starts and by brief heating. DFT relaxed 6 of the lowest. The bound state is the lowest that stayed whole, of those and of the reactions' own starts, and a lower one may exist.", "search_for_reactions": "The sorts of reaction were chosen by rule, from the molecule's groups and the face's sites. Each was searched with the potential PET-MAD (PET-MAD-S 1.6, learned from r²SCAN without spin), with D3(BJ) added, from many docked starts at a few sites of each kind and from the lowest poses, by climbing from half-made bonds and by driving them. A second search with a learned potential proposed further paths. DFT followed the likeliest paths of the likeliest sorts, going by their tops and by how firmly their products are held. A product is its own path's, and a lower one may lie at another site. A saddle has a negative curvature in DFT, and was followed down on both sides. No barrier was searched for between the gas, the bound state and a path's own start, unless its outcome or doubts say so. A lower path, or another reaction altogether, may exist.", "warnings": "The optimiser's points go through the program's interface for dynamics, which can warn of a trajectory's energy whenever the search jumps to an unrelated structure. A real change of electronic state at a given structure shows against its single point, and is then listed as a doubt.", "states": "All of these are r²SCAN+rVV10's, unless a key names another method. An atom's number is its place in the cell, and a bonded neighbour is any atom within about 1.3 times the sum of the covalent radii, which at a saddle can be a mere contact. Energies count from the surface before the step, with any arriving gas far away. An imaginary wavenumber is from DFT's curvature along a direction that the optimiser's model gave, so its size is a lower limit. A slab's gap and edges are those of the whole thin slab at its k-points, surface states and underside included, so they aren't the material's own. Where a molecule has no bound empty level, its LUMO is a state of its box. The dipole is the whole cell's, and is positive where its positive end is on top. Lists of vibrations hold the other atoms still, and so can give a smaller imaginary one. Positions are those of the molecule and the atoms that hold it, with the vacuum along +z."}, "known_errors": ["This method's transition states missed our check against measurements: r²SCAN+rVV10 put 18 of 19, mostly of small molecules on silicon and metals, lower against the gas than experiments do, and was off by 0.38 eV on average (76% of their mean size, or 3.7 decades in a rate at 250 °C), and rev-vdW-DF2 by 0.30 eV (59%). A second check judged r²SCAN+rVV10's mean errors by pass marks that we fixed beforehand. Its measurements are mostly of small molecules, and its desorptions mostly of weakly bound ones, near 200 K. The 55 free-energy barriers to desorption from metals were 22% off, mostly too high, which passes, but is no better than guessing one value for all (rev-vdW-DF2 was 30% off, mostly too low, and misses). Without Au and Ag r²SCAN+rVV10's error is 32%, which would miss. The 31 on bare oxides and graphite were 18% off, which passes (rev-vdW-DF2 was 29% off, and misses). The 20 prefactors of desorption were 1.5 decades off, mostly too high, which only just passes, but is no better than guessing one value for all. The 16 free-energy barriers to a first reaction on metals were 26% off, mostly too low, which misses (rev-vdW-DF2 was 26% off, mostly too low, and misses). The 14 free-energy barriers to a layer's decomposition on metals were 51% off, mostly too high, which misses, and is no better than guessing one value for all (rev-vdW-DF2 was 50% off, and misses). The worst was four times too high, in a perfect layer that left its fragments no free site, and 3 more layers gave no value. The 10 chances that a precursor reacts at a collision were 4.2 decades off, too high in 8, which misses, and is no better than guessing one value for all (rev-vdW-DF2 was 4.0 decades off, too high in 8, and misses). About half of those references are our estimates from the dose that saturates a face, whereas the calculation is for its best site. The 12 chances that H₂ or CH₄ reacts at a collision with a metal were 1.6 decades off, too high in 12, which passes (rev-vdW-DF2 was 1.0 decades off, too high in 10, and passes). The 43 full layers' densities were 27% off, which misses. On metals the outcome was right for 42 of 43 molecules that react on heating, and 18 of 27 that leave whole, which misses. Another 5 of its slowest cases hadn't ended. No rate was checked for a precursor of Mo, Ru or Hf, on a native oxide, or for any precursor on a layer.", "In r²SCAN+rVV10, 39 bound states moved by 0.02 eV on average (1% of the binding), and by 0.2 eV at most. The tops of 34 fastest reactions moved by 0.11 eV (11% of the barrier): four were lower by 0.1 to 0.5 eV, and three were higher, the worst by 0.8 and 1.2 eV. Once a slower reaction's top fell by 0.5 eV, which made it the fastest. Both searches share their potentials and their rules for sites, so they can miss the same path.", "Outside the rates, energies are electronic ones, extrapolated to no smearing, with no zero-point, thermal or entropy terms and no spin–orbit coupling. They hold for this slab and coverage, and the slab's size wasn't varied for this case.", "The face is one ideal slab, without steps, defects or impurities other than any that its description names, and it carries one such molecule in each cell.", "These are calculated steps on ideal slabs, and no forecast of whether or where a film grows, even where the methods agree. A rule that we built on such steps called 22 of 50 published cases of selective deposition rightly (44%), where always saying “no selectivity” gets 25."], "doubts": ["The full, ordered layer is an idealised ending. It ends on a hexagonally stacked bilayer, which is one of this polytype's two sorts of terrace.", "Some of these results are doubtful; see the notes after them."], "binding": {"value": {"quantity": "adsorption energy, which is negative where it binds. With its sign turned it's the barrier to desorption, if none lies in the way of adsorption", "eV": {"r²SCAN+rVV10": -0.58, "HSE06-D3(BJ)": -0.64, "optB88-vdW": -0.69, "rev-vdW-DF2": -0.48}, "agreement": "The slab's 4 methods with dispersion agree on the sign, and span 0.21 eV, or 36% of r²SCAN+rVV10's value."}, "relaxed_poses_above_the_lowest_in_r²SCAN+rVV10_eV": "0.00, 0.00, 0.01, 0.04, 0.13, 0.13. These are the relaxations' own energies, before any search for a lower magnetic state.", "held_by": "1 hydrogen bond between its Cl and the face's H", "shortest_distances_Å": {"its Cl to the face's H": 2.6}, "states": {"the surface alone": {"bonded_neighbours_Å": {"H110": "O109 0.97", "H128": "O127 0.97"}, "bader_charges_e": {"H110": 0.63, "H128": 0.63}, "gap_eV": {"r²SCAN+rVV10": 2.78, "HSE06-D3(BJ)": 3.37}, "band_edges_from_the_vacuum_eV": {"r²SCAN+rVV10": {"highest_filled": -5.78, "lowest_empty": -3.0}, "HSE06-D3(BJ)": {"highest_filled": -6.28, "lowest_empty": -2.91}}, "dipole_e_Å": -0.86}, "the free molecule": {"bonded_neighbours_Å": {"Mo133": "O134 1.65, Cl138 2.29, Cl135 2.29, Cl137 2.29, Cl136 2.29", "Cl136": "Mo133 2.29", "Cl138": "Mo133 2.29"}, "bader_charges_e": {"Mo133": 2.39, "Cl136": -0.44, "Cl138": -0.44}, "homo_lumo_gap_eV": {"r²SCAN+rVV10": 1.66, "HSE06-D3(BJ)": 2.49}}, "the bound molecule": {"bonded_neighbours_Å": {"H110": "O109 0.97", "H128": "O127 0.97", "Mo133": "O134 1.65, Cl135 2.30, Cl137 2.30, Cl138 2.30, Cl136 2.30", "Cl136": "Mo133 2.30", "Cl138": "Mo133 2.30"}, "bader_charges_e": {"H110": 0.63, "H128": 0.63, "Mo133": 2.37, "Cl136": -0.46, "Cl138": -0.46, "sum over the atoms from the gas": -0.09}, "gap_eV": {"r²SCAN+rVV10": 0.02, "HSE06-D3(BJ)": 0.11}, "dipole_e_Å": -1.17}}, "vibrations": {"method": "r²SCAN+rVV10, harmonic, with imaginary wavenumbers written as negative", "moving_atoms": "Cl4MoO", "zero_point_energy_less_the_reactants_eV": 0.01, "wavenumbers_per_cm": [1058, 395, 393, 377, 303, 260, 259, 217, 173, 155, 155, 79, 60, 59, 44, 27, 15, 12]}, "positions_Å": "O109 2.81 13.75 16.91; H110 2.05 13.36 17.36; O127 0.13 12.37 16.91; H128 -0.68 12.64 17.36; Mo133 0.21 14.38 20.44; O134 0.19 14.36 22.09; Cl135 -1.35 15.99 19.90; Cl136 -1.38 12.83 19.87; Cl137 1.82 15.95 19.94; Cl138 1.77 12.79 19.88"}, "notes_on_the_binding": ["HSE06-D3(BJ)'s values are less sure, since the program warned of the bound molecule (gap may close)."], "reactions": [{"sort": "exchange of its Cl with the face's O–H", "equation": "O–H* + MoOCl₄ → O–MoOCl₃* + HCl", "reacting_bonds": {"where_the_path's_search_began": "at an OH bonded to one Si, with the proton of a neighbour, an OH bonded to one Si", "bonds_to_form": ["H132–Cl136", "Mo133–O113"], "bonds_to_break": ["O131–H132"], "pairs_that_the_search_drew_together": ["H114–O131"], "bonds_free_to_break_or_stay": ["Mo133–Cl136", "O113–H114"]}, "outcome": "One saddle was found on the path. At the path's start a proton had already moved. Driven back in DFT, that crossed a saddle at about +0.56 eV in r²SCAN+rVV10, which isn't clearly above the rest of the path. The product has a lower form, which a learned potential found and DFT relaxed, and the way to it wasn't calculated.", "doubts": ["Some of these results are doubtful; see the notes after them."], "values": [{"quantity": "barrier, from the bound molecule to the highest saddle", "eV": {"r²SCAN+rVV10": 1.16, "HSE06-D3(BJ)": 1.18, "optB88-vdW": 1.18, "rev-vdW-DF2": 1.19}, "agreement": "The slab's 4 methods with dispersion span 0.03 eV, or 3% of r²SCAN+rVV10's value."}, {"quantity": "energy of the highest saddle, from the reactants apart", "eV": {"r²SCAN+rVV10": 0.58, "HSE06-D3(BJ)": 0.54, "optB88-vdW": 0.49, "rev-vdW-DF2": 0.71}, "agreement": "The slab's 4 methods with dispersion agree on the sign, and span 0.22 eV, or 38% of r²SCAN+rVV10's value."}, {"quantity": "reaction energy with all the products on the surface, from the reactants apart", "eV": {"r²SCAN+rVV10": 0.42, "HSE06-D3(BJ)": 0.31, "optB88-vdW": 0.31, "rev-vdW-DF2": 0.55}, "agreement": "The slab's 4 methods with dispersion agree on the sign, and span 0.24 eV, or 57% of r²SCAN+rVV10's value."}, {"quantity": "reaction energy with the by-product in the gas, from the reactants apart", "eV": {"r²SCAN+rVV10": 0.72, "HSE06-D3(BJ)": 0.58, "optB88-vdW": 0.62, "rev-vdW-DF2": 0.79}, "agreement": "The slab's 4 methods with dispersion agree on the sign, and span 0.21 eV, or 29% of r²SCAN+rVV10's value."}, {"quantity": "the same, with the product in its settled form", "eV": {"r²SCAN+rVV10": 0.24, "HSE06-D3(BJ)": 0.08, "optB88-vdW": 0.18, "rev-vdW-DF2": 0.37}, "agreement": "The slab's 4 methods with dispersion agree on the sign, and span 0.29 eV, or 121% of r²SCAN+rVV10's value."}, {"quantity": "desorption energy of the by-product, which includes the surface's relaxation afterwards, with no barrier searched for", "eV": {"r²SCAN+rVV10": 0.3, "HSE06-D3(BJ)": 0.27, "optB88-vdW": 0.31, "rev-vdW-DF2": 0.24}, "agreement": "The slab's 4 methods with dispersion agree on the sign, and span 0.07 eV, or 23% of r²SCAN+rVV10's value."}], "states": [{"state": "the path's start", "is": "a minimum", "energy_eV": 0.46, "lengths_Å": {"H132–Cl136": 1.82, "Mo133–O113": 1.96, "O131–H132": 1.03, "H114–O131": 1.01, "Mo133–Cl136": 2.43, "O113–H114": 3.78}, "bonded_neighbours_Å": {"O113": "Si87 1.69, Mo133 1.96", "H114": "O131 1.01", "O131": "H114 1.01, H132 1.03, Si96 1.73", "H132": "O131 1.03", "Mo133": "O134 1.67, O113 1.96, Cl135 2.31, Cl137 2.35, Cl136 2.43, Cl138 2.51", "Cl136": "Mo133 2.43"}, "bader_charges_e": {"O113": -1.36, "H114": 0.68, "O131": -1.43, "H132": 0.65, "Mo133": 2.54, "Cl136": -0.51, "sum over the atoms from the gas": -0.23}, "gap_eV": {"r²SCAN+rVV10": 0.88, "HSE06-D3(BJ)": 1.62}, "dipole_e_Å": -1.62}, {"state": "the saddle", "is": "a saddle", "energy_eV": 0.58, "lengths_Å": {"H132–Cl136": 1.37, "Mo133–O113": 1.93, "O131–H132": 1.5, "H114–O131": 0.98, "Mo133–Cl136": 2.89, "O113–H114": 3.72}, "angles_deg": {"O131–H132–Cl136": 170, "Mo133–Cl136–H132": 86, "Cl136–Mo133–O113": 98, "H114–O113–Mo133": 90}, "imaginary_wavenumber_per_cm": 50, "bonded_neighbours_Å": {"O113": "Si87 1.70, Mo133 1.93", "H114": "O131 0.98", "O131": "H114 0.98, Si96 1.67", "H132": "Cl136 1.37", "Mo133": "O134 1.67, O113 1.93, Cl137 2.23, Cl135 2.33, Cl138 2.44, Cl136 2.89", "Cl136": "H132 1.37, Mo133 2.89"}, "bader_charges_e": {"O113": -1.32, "H114": 0.64, "O131": -1.44, "H132": 0.47, "Mo133": 2.51, "Cl136": -0.44}, "gap_eV": {"r²SCAN+rVV10": 0.78, "HSE06-D3(BJ)": 1.49}, "dipole_e_Å": -1.44}, {"state": "the path's end", "is": "a minimum", "energy_eV": 0.42, "lengths_Å": {"H132–Cl136": 1.3, "Mo133–O113": 1.91, "O131–H132": 2.03, "H114–O131": 0.97, "Mo133–Cl136": 4.02, "O113–H114": 3.86}, "bonded_neighbours_Å": {"O113": "Si87 1.70, Mo133 1.91", "H114": "O131 0.97", "O131": "H114 0.97, Si96 1.65", "H132": "Cl136 1.30", "Mo133": "O134 1.66, O113 1.91, Cl137 2.24, Cl138 2.33, Cl135 2.34", "Cl136": "H132 1.30"}, "bader_charges_e": {"O113": -1.31, "H114": 0.63, "O131": -1.46, "H132": 0.35, "Mo133": 2.5, "Cl136": -0.36}, "gap_eV": {"r²SCAN+rVV10": 0.76, "HSE06-D3(BJ)": 1.47}, "dipole_e_Å": -1.4}, {"state": "the surface after the step", "is": "a minimum", "lengths_Å": {"Mo133–O113": 1.9, "H114–O131": 0.97, "O113–H114": 3.89}, "bonded_neighbours_Å": {"O113": "Si87 1.70, Mo133 1.90", "H114": "O131 0.97", "O131": "H114 0.97, Si96 1.64", "Mo133": "O134 1.65, O113 1.90, Cl137 2.26, Cl138 2.30, Cl135 2.36"}, "bader_charges_e": {"O113": -1.31, "H114": 0.62, "O131": -1.46, "Mo133": 2.5}, "gap_eV": {"r²SCAN+rVV10": 0.76, "HSE06-D3(BJ)": 1.47}, "band_edges_from_the_vacuum_eV": {"r²SCAN+rVV10": {"highest_filled": -6.68, "lowest_empty": -5.92}, "HSE06-D3(BJ)": {"highest_filled": -7.15, "lowest_empty": -5.68}}, "dipole_e_Å": -1.35}, {"state": "the leaving gas", "is": "a molecule of HCl", "lengths_Å": {"H132–Cl136": 1.28}, "bonded_neighbours_Å": {"H132": "Cl136 1.28", "Cl136": "H132 1.28"}, "bader_charges_e": {"H132": 0.29, "Cl136": -0.29}, "homo_lumo_gap_eV": {"r²SCAN+rVV10": 7.77, "HSE06-D3(BJ)": 8.29}}, {"state": "the settled product", "bonded_neighbours_Å": {"O113": "Si87 1.65, Mo133 1.85", "H114": "O131 0.97", "O131": "H114 0.97, Si96 1.67", "Mo133": "O134 1.66, O113 1.85, O123 2.42, Cl135 2.32, Cl138 2.37, Cl137 2.55"}, "bader_charges_e": {"O113": -1.33, "H114": 0.64, "O131": -1.45, "Mo133": 2.55}, "gap_eV": {"r²SCAN+rVV10": 1.71, "HSE06-D3(BJ)": 2.49}, "dipole_e_Å": -1.49}], "vibrations_at_its_top": {"method": "r²SCAN+rVV10, harmonic, with imaginary wavenumbers written as negative", "moving_atoms": "H4Cl4MoO3", "zero_point_energy_less_the_reactants_eV": -0.1, "wavenumbers_per_cm": [3613, 3556, 3273, 1858, 1149, 1011, 884, 859, 819, 793, 745, 626, 570, 511, 419, 396, 367, 350, 333, 302, 297, 280, 247, 233, 224, 193, 163, 158, 142, 138, 100, 95, 79, 46, 44, -42]}, "positions_Å": {"the saddle": "Si87 -5.34 9.23 15.40; Si96 -8.01 10.77 15.25; O113 -5.40 9.30 17.09; H114 -8.18 11.77 17.26; O131 -8.10 10.86 16.91; H132 -8.36 9.95 18.07; Mo133 -5.53 9.04 18.99; O134 -5.99 7.44 18.94; Cl135 -5.84 9.03 21.30; Cl136 -8.41 9.24 19.24; Cl137 -3.32 9.07 19.34; Cl138 -6.05 11.39 19.32", "the surface after the step": "Si87 -5.32 9.23 15.37; Si96 -8.02 10.77 15.25; O113 -5.27 9.28 17.06; H114 -8.37 11.61 17.27; O131 -8.18 10.75 16.88; Mo133 -5.37 9.01 18.94; O134 -6.09 7.52 18.92; Cl135 -5.51 8.97 21.30; Cl137 -3.14 9.06 19.28; Cl138 -6.60 10.94 19.24"}, "notes_on_the_results": {"doubts": ["The path's start lies 0.46 eV above the reactants apart. No path up to it was converged, so a higher saddle may lie there."]}}, {"sort": "addition of the face's O–H to its oxo ligand", "equation": "O–H* + MoOCl₄ → O–MoCl₄(OH)*", "reacting_bonds": {"where_the_path's_search_began": "at an OH bonded to one Si, with the proton of a neighbour, an OH bonded to one Si", "bonds_to_form": ["H132–O134", "Mo133–O115"], "bonds_to_break": ["O131–H132"], "pairs_that_the_search_drew_together": ["H116–O131"], "bonds_free_to_break_or_stay": ["O115–H116"]}, "outcome": "Two saddles were found on the path.", "doubts": ["Some of these results are doubtful; see the notes after them."], "values": [{"quantity": "barrier, from the bound molecule to the highest saddle", "eV": {"r²SCAN+rVV10": 1.35, "HSE06-D3(BJ)": 1.39, "optB88-vdW": 1.34, "rev-vdW-DF2": 1.31}, "agreement": "The slab's 4 methods with dispersion span 0.08 eV, or 6% of r²SCAN+rVV10's value."}, {"quantity": "energy of the highest saddle, from the reactants apart", "eV": {"r²SCAN+rVV10": 0.77, "HSE06-D3(BJ)": 0.75, "optB88-vdW": 0.65, "rev-vdW-DF2": 0.83}, "agreement": "The slab's 4 methods with dispersion agree on the sign, and span 0.18 eV, or 23% of r²SCAN+rVV10's value."}, {"quantity": "reaction energy with all the products on the surface, from the reactants apart", "eV": {"r²SCAN+rVV10": 0.69, "HSE06-D3(BJ)": 0.7, "optB88-vdW": 0.55, "rev-vdW-DF2": 0.74}, "agreement": "The slab's 4 methods with dispersion agree on the sign, and span 0.19 eV, or 28% of r²SCAN+rVV10's value."}], "notes": ["Where two minima follow each other on the path, the saddle between them wasn't located. They can differ in conformation or in bonding.", "HSE06-D3(BJ)'s values are less sure, since the program warned of the path's start (gap may close)."], "states": [{"state": "saddle 1", "is": "a saddle", "energy_eV": 0.77, "lengths_Å": {"H132–O134": 2.44, "Mo133–O115": 2.21, "O131–H132": 0.98, "H116–O131": 1.09, "O115–H116": 1.46}, "angles_deg": {"O131–H132–O134": 83, "H116–O115–Mo133": 91}, "imaginary_wavenumber_per_cm": 214, "bonded_neighbours_Å": {"O115": "Si88 1.69, Mo133 2.21", "H116": "O131 1.09", "O131": "H132 0.98, H116 1.09, Si96 1.74", "H132": "O131 0.98", "Mo133": "O134 1.68, O115 2.21, Cl135 2.28, Cl136 2.32, Cl137 2.33, Cl138 2.45", "O134": "Mo133 1.68"}, "bader_charges_e": {"O115": -1.45, "H116": 0.66, "O131": -1.4, "H132": 0.67, "Mo133": 2.49, "O134": -0.69, "sum over the atoms from the gas": -0.14}, "gap_eV": {"r²SCAN+rVV10": 0.58, "HSE06-D3(BJ)": 1.24}, "dipole_e_Å": -1.46}, {"state": "the path's end", "is": "a minimum", "energy_eV": 0.69, "lengths_Å": {"H132–O134": 1.04, "Mo133–O115": 1.95, "O131–H132": 2.38, "H116–O131": 0.97, "O115–H116": 4.15}, "bonded_neighbours_Å": {"O115": "Si88 1.70, Mo133 1.95", "H116": "O131 0.97", "O131": "H116 0.97, Si96 1.63", "H132": "O134 1.04", "Mo133": "O134 1.78, O115 1.95, Cl136 2.26, Cl135 2.31, Cl138 2.37, Cl137 2.42", "O134": "H132 1.04, Mo133 1.78"}, "bader_charges_e": {"O115": -1.32, "H116": 0.64, "O131": -1.46, "H132": 0.68, "Mo133": 2.52, "O134": -0.93, "sum over the atoms from the gas": -0.24}, "gap_eV": {"r²SCAN+rVV10": 0.69, "HSE06-D3(BJ)": 1.33}, "dipole_e_Å": -1.45}], "notes_on_the_results": {"doubts": ["Another proposed path, which might be lower, came to nothing in DFT. The path has a hump, at which no saddle was found."]}}], "rates": {"about": "Rates are by transition-state theory, from each named method's energies on r²SCAN+rVV10's structures, with a value for each temperature. The spread is the range of the methods' logarithms. rev-vdW-DF2 and optB88-vdW are close kin, so their agreement shows little. Gases are ideal, with their translation, rigid rotation, symmetry number and spin. Calculated vibrations are r²SCAN+rVV10's harmonic ones, of the whole molecule and of the surface's light atoms that it engages. A small imaginary one counts as real, and any under 50 cm⁻¹ is raised to that. Estimated vibrations come from a rule of ours, which turns a gas's rigid motions into soft vibrations and is fitted to calculated ones, so their prefactors are only typical ones. On 919 calculated states, most of them outside that fit, it misses the free energy's thermal part by 12% on average (about 13-fold in a rate at 280 °C), and by far more with bulky ligands, so it's shifted to match a like calculated state where there is one. Every site is taken to cover 0.2 nm², to match the calculated one, to ignore its neighbours and to trap each molecule that strikes it while it's empty. Desorption follows from that by detailed balance. “At once” marks a constant over kT/h, about 10¹³ s⁻¹, where this theory fails and no spread is given. A reaction's rate is how fast an unreacted site is converted for good, if that were its only reaction. A product can fall back until its by-product leaves, or until a further step uses it up, which is assumed to take a second. Only the time that a site spends unreacted is counted, so a rate can exceed that step's. The rate includes the wait for a molecule, so it can't exceed the collisions, and methods that all reach that limit may still differ on the barrier. Tunnelling, other conformers and a weakly bound molecule's free gliding are left out, so the spread isn't the whole error. These are single steps on an ideal face, and not rates of growth.", "celsius": [150, 250, 350, 450], "gas_pressure_Pa": 10, "log10_collisions_with_a_site_per_second": [4.2, 4.2, 4.1, 4.1], "the_whole_molecule": {"vibrations": "calculated", "entropy_of_adsorption_J_per_mol_K_at_250_C_and_1_bar": -168, "desorption": {"log10_prefactor_per_second_at_250_C": 16.7, "arrhenius_activation_energy_eV_at_250_C": {"r²SCAN+rVV10": 0.47, "optB88-vdW": 0.58, "HSE06-D3(BJ)": 0.52}, "log10_rate_constant_per_second": {"r²SCAN+rVV10": [11.1, 12.2, 12.9, "at once"], "rev-vdW-DF2": [12.3, "at once", "at once", "at once"], "optB88-vdW": [9.8, 11.1, 12.0, 12.6], "HSE06-D3(BJ)": [10.4, 11.6, 12.4, 13.0], "spread": [2.5, null, null, null]}}, "log10_share_of_sites_taken_if_it_did_not_react": {"r²SCAN+rVV10": [-6.9, -8.0, -8.8, -9.3], "rev-vdW-DF2": [-8.1, -9.0, -9.6, -10.0], "optB88-vdW": [-5.6, -7.0, -7.9, -8.5], "HSE06-D3(BJ)": [-6.2, -7.5, -8.3, -8.9], "spread": [2.5, 2.0, 1.7, 1.5]}}, "reactions": [{"equation": "O–H* + MoOCl₄ → O–MoOCl₃* + HCl", "vibrations": "calculated", "over_its_transition_state_from_the_bound_molecule": {"log10_prefactor_per_second_at_250_C": 11.2, "arrhenius_activation_energy_eV_at_250_C": {"r²SCAN+rVV10": 1.03, "rev-vdW-DF2": 1.05, "optB88-vdW": 1.05, "HSE06-D3(BJ)": 1.05}, "log10_rate_constant_per_second": {"r²SCAN+rVV10": [-1.1, 1.2, 2.8, 4.0], "rev-vdW-DF2": [-1.4, 1.0, 2.7, 3.8], "optB88-vdW": [-1.3, 1.1, 2.7, 3.9], "HSE06-D3(BJ)": [-1.3, 1.1, 2.7, 3.9], "spread": [0.3, 0.2, 0.1, 0.2]}}, "log10_reverse_rate_constant_per_second": {"r²SCAN+rVV10": [9.5, 9.8, 10.0, 10.1], "rev-vdW-DF2": [9.6, 9.8, 10.0, 10.1], "optB88-vdW": [9.3, 9.6, 9.8, 10.0], "HSE06-D3(BJ)": [8.6, 9.1, 9.4, 9.6], "spread": [1.0, 0.7, 0.6, 0.5]}, "desorption_of_its_by_product": {"log10_prefactor_per_second_at_250_C": 14.8, "arrhenius_activation_energy_eV_at_250_C": {"r²SCAN+rVV10": 0.23, "optB88-vdW": 0.24, "HSE06-D3(BJ)": 0.2}, "log10_rate_constant_per_second": {"r²SCAN+rVV10": [12.0, 12.6, 12.9, 13.1], "rev-vdW-DF2": [12.7, "at once", "at once", "at once"], "optB88-vdW": [11.9, 12.4, 12.8, 13.0], "HSE06-D3(BJ)": [12.3, 12.8, "at once", "at once"], "spread": [0.8, null, null, null]}}, "log10_chance_that_a_colliding_molecule_reacts_before_it_leaves": {"r²SCAN+rVV10": [-12.2, -10.9, -10.1, -9.4], "rev-vdW-DF2": [-13.7, -12.1, -11.1, -10.3], "optB88-vdW": [-11.0, -10.0, -9.3, -8.7], "HSE06-D3(BJ)": [-11.7, -10.5, -9.7, -9.1], "spread": [2.7, 2.1, 1.8, 1.6]}, "log10_rate_per_site_per_second_if_it_were_the_only_reaction": {"r²SCAN+rVV10": [-8.0, -6.8, -5.9, -5.3], "rev-vdW-DF2": [-9.5, -8.0, -6.9, -6.2], "optB88-vdW": [-6.8, -5.8, -5.2, -4.6], "HSE06-D3(BJ)": [-7.5, -6.4, -5.6, -5.0], "spread": [2.7, 2.2, 1.7, 1.6]}}, {"equation": "O–H* + MoOCl₄ → O–MoCl₄(OH)*", "note": "By r²SCAN+rVV10 at 150 °C its product mostly falls back, so its rate rests on the assumed further step, and would be higher if that is quicker.", "vibrations": "calculated and estimated", "over_its_transition_state_from_the_bound_molecule": {"log10_prefactor_per_second_at_250_C": 11.2, "log10_rate_constant_per_second": {"r²SCAN+rVV10": [-3.3, -0.5, 1.3, 2.7], "rev-vdW-DF2": [-2.8, -0.2, 1.7, 3.0], "optB88-vdW": [-3.2, -0.4, 1.4, 2.8], "HSE06-D3(BJ)": [-3.8, -0.9, 1.0, 2.4], "spread": [1.0, 0.7, 0.7, 0.6]}}, "log10_rate_per_site_per_second_if_it_were_the_only_reaction": {"r²SCAN+rVV10": [-22.4, -20.9, -19.9, -19.2], "rev-vdW-DF2": [-23.1, -21.5, -20.4, -19.6], "optB88-vdW": [-20.8, -19.6, -18.8, -18.2], "HSE06-D3(BJ)": [-22.6, -21.1, -20.1, -19.3], "spread": [2.3, 1.9, 1.6, 1.4]}}]}, "notes_on_the_results": {"doubts": ["In r²SCAN+rVV10 the bound molecule closes the slab's gap, so part of an electron has probably moved between them, and the binding may depend more than usual on the cell and the functional."]}, "run_times": ["placing of the adsorbate's starts, by geometry alone: 4 s on 4 vCPUs (AMD EPYC).", "relaxations with a learned potential, and not DFT, 2 runs (138 atoms): 1 to 34 s each on one shared H100.", "anneals by molecular dynamics, and relaxations with a learned potential, and not DFT, 3 runs (136 to 138 atoms): 40 to 55 s each on one shared H100.", "search for poses with the learned potential PET-MAD-S 1.6.0 and D3 (138 atoms): 1,502 s on 16 vCPUs (AMD EPYC).", "r²SCAN+rVV10 relaxation, with the learned potential PET-MAD choosing the steps, 12 runs (132 to 138 atoms): 35 to 224 s each on 16 vCPUs (AMD EPYC, Intel Xeon).", "r²SCAN+rVV10 single point, with a search for lower electronic states, 16 runs (132 to 138 atoms): 44 to 844 s each on 16 vCPUs (AMD EPYC, Intel Xeon).", "r²SCAN+rVV10 relaxation of a molecule in the DFT code, with the learned potential PET-MAD choosing the steps, 2 runs (2 to 6 atoms): 16 to 19 s each on 8 vCPUs (AMD EPYC, Intel Xeon).", "r²SCAN+rVV10 single point of a molecule in the DFT code, with a search for lower electronic states, 2 runs (2 to 6 atoms): 23 to 28 s each on 8 vCPUs (AMD EPYC, Intel Xeon).", "search for the step's paths with the learned potential PET-MAD and D3(BJ), 2 runs (138 atoms): 2,296 to 4,660 s each on 16 vCPUs (AMD EPYC, Intel Xeon).", "first guesses at the step's saddles with the learned potential PET-MAD and D3(BJ), 2 runs (138 atoms): 377 to 658 s each on 16 vCPUs (AMD EPYC).", "searches for saddles and their ends with a learned potential, and not DFT, 5 runs (138 atoms): 27 to 248 s each on one shared H100.", "turning groups about their bonds, with no energies: 3 s on 4 vCPUs (Intel Xeon).", "checks of the proposed structures with the learned potential PET-MAD and D3(BJ) (138 atoms): 320 s on 8 vCPUs (Intel Xeon).", "r²SCAN+rVV10 search for saddles and their ends in the DFT code, with the learned potential PET-MAD choosing the steps, 2 runs (138 atoms): 4,282 to 5,172 s each on 32 vCPUs (Intel Xeon).", "rev-vdW-DF2 single point, with a search for lower electronic states, 3 runs (132 to 138 atoms): 40 to 145 s each on 16 vCPUs (AMD EPYC, Intel Xeon).", "optB88-vdW single point, with a search for lower electronic states, 3 runs (132 to 138 atoms): 50 to 369 s each on 16 vCPUs (AMD EPYC, Intel Xeon).", "HSE06-D3(BJ) single point, with a search for lower electronic states, 3 runs (132 to 138 atoms): 149 to 638 s each on 16 vCPUs (AMD EPYC, Intel Xeon).", "ωB97M-V single point, with a search for lower electronic states (136 atoms): 1,050 s on 16 vCPUs (Intel Xeon).", "rev-vdW-DF2 single point of a molecule in the DFT code, with a search for lower electronic states, 2 runs (2 to 6 atoms): 19 to 56 s each on 8 vCPUs (Intel Xeon).", "optB88-vdW single point of a molecule in the DFT code, with a search for lower electronic states, 2 runs (2 to 6 atoms): 19 to 20 s each on 8 vCPUs (AMD EPYC, Intel Xeon).", "HSE06-D3(BJ) single point of a molecule in the DFT code, with a search for lower electronic states, 2 runs (2 to 6 atoms): 17 to 29 s each on 8 vCPUs (AMD EPYC, Intel Xeon).", "rev-vdW-DF2 single points on 4 structures in the DFT code, with a search for lower electronic states, 2 runs (138 atoms): 452 to 502 s each on 16 vCPUs (Intel Xeon).", "optB88-vdW single points on 4 structures in the DFT code, with a search for lower electronic states, 2 runs (138 atoms): 331 to 1,437 s each on 16 vCPUs (Intel Xeon).", "HSE06-D3(BJ) single points on 4 structures in the DFT code, with a search for lower electronic states, 2 runs (138 atoms): 1,791 to 2,365 s each on 16 vCPUs (Intel Xeon).", "r²SCAN+rVV10 force constants by finite differences in the DFT code, 6 runs (132 to 138 atoms): 423 to 1,754 s each on 16 vCPUs (Intel Xeon).", "r²SCAN+rVV10 force constants by finite differences in the DFT code, 2 runs (2 to 6 atoms): 39 to 155 s each on 8 vCPUs (AMD EPYC, Intel Xeon).", "r²SCAN+rVV10 search for saddles and their ends in the DFT code, with the learned potential PET-MAD choosing the steps, 2 runs (138 atoms): 1,326 to 2,137 s each on 16 vCPUs (Intel Xeon)."]}